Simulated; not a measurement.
{"formula": "Zr2VSe4", "space_group": "C2/m", "property": "altermagnetism and spin splitting", "method": {"name": "r²SCAN", "program": "dft", "known_error": "Its classing of a given order agreed with a second analysis for all 137 antiferromagnets in our tests, so it is as sure as the calculated order and structure."}, "notes": ["The remaining notes are on the crystal's structure and ground state.", "Without a U, r²SCAN can turn an insulating sulfide or selenide with moments into a metal, as r²SCAN did GaV₄S₈ in our tests, though most such metals had no gap in HSE06 either.", "r²SCAN can give a metal moments that are too large, or that the real one lacks, and can choose the wrong order."], "caution": "The crystal's structure or ground state is in some doubt; see the notes after the results.", "values": {"is_altermagnet": false, "largest_spin_moment_within_a_sphere_μB": 2.2}, "structure": {"cell": {"a": 14.197, "b": 3.689, "c": 6.52, "beta": 117.05}, "sites": [["Zr", "4i", 0.2541, 0, 0.2728], ["V", "2a", 0, 0, 0], ["Se", "4i", 0.1134, 0, 0.4432], ["Se", "4i", 0.3779, 0, 0.043]], "relaxed_in": "r²SCAN", "starting_structure": "a calculated one from the Alexandria database"}, "ground_state": {"method": "r²SCAN", "program": "dft", "energy_above_hull_meV_per_atom": 13, "magnetic_order": "antiferromagnetic"}, "notes_on_the_results": {"notes": ["In the calculated order, spins are opposed in all of the V–V pairs at 3.69 Å. The real crystal's pattern can be another.", "It isn't an altermagnet, since a translation takes one spin's atoms to the other's, which makes the two spins' bands the same at every k-point. None of the orders that were searched is one.", "The remaining notes are on the crystal's structure and ground state.", "In its magnetic order, a distortion shifts atoms by up to 0.01 Å, which is averaged out in the structure that is given."]}}